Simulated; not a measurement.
{"material": "amorphous SiO₂/largely crystalline HfO₂ with an oxide layer of Th", "family": "dipole layers between amorphous silica and largely crystalline hafnia", "design": {"dopant": "Th", "codopant": null, "share": 50}, "added_cations_1e14_per_cm2": {"Th": 7.26}, "method": "Learned potentials made this structure. NEP89 quenched the two films, and PET-MAD relaxed them, and then, with every mass set to 25 u, melted the middle of the stack at 5000 K, held it at 3200 K for 4.5 ps, cooled it to 1400 K in 9 ps and then to 100 K, and relaxed it. r²SCAN in our DFT code at 500 eV (PAW, Γ point, dipole correction) then relaxed it for up to 12 steps, towards 0.12 eV/Å. Atoms tagged 0 stayed where the potentials put them, and those tagged 2 moved as one body. The undoped stacks' and crystalline oxides' values were calculated beforehand in our DFT code, with the same PAW files. A threshold shift is the vacuum step of a blank, which is the same stack with a layer of HfO₂, less this stack's.", "check_against_measurements": {"summary": "This method missed its check against measured shifts twice. At first, against the stack with no layer, only three of La, Al, Y, Mg and Sc had the right sign, where four were asked. The blank was brought in after that, and Ti, Ta, Sr and three lanthanides were tried, the last with Y standing in for them in the melt. Differences between layers were then 0.32 V off (root mean square), where 0.25 was allowed and predicting no change gives 0.44. Against the blank, ten of the 11 shifts were too negative, and two of the three measured as positive weren't reproduced. The most negative shift was about twice the largest reported for it, and for the four new elements with negative measured shifts, differences were no better than predicting none. So the check supports a large change's direction, and not its size. Most measured doses are unknown, and two values are inferred from abstracts. The other elements, and the gap, thickness and energy, are unchecked.", "properties": {"threshold shift": {"bar": "missed, with differences between layers 0.32 V off, where 0.25 was allowed and predicting no change gives 0.44, and two of three measured positive shifts not reproduced", "least_change_taken_as_resolved": "0.75 V"}}}, "limits": "There is no silicon channel, gate metal or fixed charge, and the layer was put at the interface by hand. The potentials have no explicit long-range electrostatics. PET-MAD's energies favour large dipoles more than r²SCAN's do, so it probably exaggerates differences between layers. The slab's free faces can set its gap. The melt's height is fixed by an assumed volume for each oxide, which the added thickness mostly repeats.", "zero_of_the_shifts": "The blank only adds HfO₂ to HfO₂, which should shift nothing, yet its vacuum step lies 0.26 ± 0.05 V from that of the stack with no layer, for an unknown cause. So the zero of these shifts is unsure by about that much, and those from the blank were mostly more negative than the measured ones.", "cells": 127, "threshold_shift_V": {"mean": -0.469, "standard_error": 0.066}, "added_thickness_angstrom": {"mean": 3.16, "standard_error": 0.022}, "slab_gap_r2SCAN_plus_HSE06_opening_eV": {"mean": 5.085, "standard_error": 0.039}, "energy_per_cation_from_crystalline_oxide_eV": {"mean": 0.576, "standard_error": 0.033}, "single_cells_shifts_V": [-0.07, -0.7, -0.37, -2.2, -1.52, 0.42, 0.17, -1.01, -0.03, -1.33, 1.14, -0.07, -0.86, -0.88, 0.14, 0.25, -1.13, -0.12, 0.89, -0.8, -1.2, 0.45, -0.32, 0.42, -0.41, 0.18, -0.82, -0.76, 0.26, -0.07, -0.56, -0.34, -0.41, -0.36, -1.31, -0.47, 0.27, -0.47, -0.03, -0.13, 0.24, -0.02, -1.38, -0.65, 0.72, -0.31, -0.2, -1.5, 0.05, 0.66, -0.33, 0.42, -0.11, 0.12, -1.05, -0.95, -0.72, -0.91, -1.46, 0.45, -0.64, 0.87, -0.54, 0.11, -0.06, -2.18, -0.58, -1.41, 0.63, -1.14, 0.63, -0.32, -0.04, 0.26, -1.9, -1.49, -0.3, -2.57, -0.46, -1.0, -1.71, -1.41, -1.3, -0.38, -0.93, 0.04, 0.92, -0.5, -2.04, -0.07, -1.06, -0.81, 0.04, -1.18, 0.16, -1.52, 0.46, -0.64, -0.77, -1.0, -1.19, -0.0, 0.54, -0.66, -1.55, -0.99, -0.4, -0.74, -1.19, 0.57, -0.07, -0.24, -0.09, 0.61, -1.23, -0.02, -0.14, -1.68, -0.04, -1.34, -0.1, -0.09, -0.06, -0.61, 0.27, -0.86, -1.32], "report": "Means over 127 cells, each ± its standard error. Learned potentials melted, quenched and relaxed them, and r²SCAN relaxed their middles further.\nLeft out: 1 because an atom of the melt reached an outer face.\nThreshold shift from the blank: −0.47 ± 0.07 V. Single cells scatter by 0.74 V, with quartiles of −1.00, −0.38 and +0.02 V.\nThat is a dipole of −0.17 ± 0.02 D for each added cation, counted positive where the hafnia's side is positive.\nFrom the stack with no layer, the shift would be −0.20 ± 0.07 V. The check against measurements didn't settle which zero is better.\nFormal ionic charges on the same atoms, with no electronic screening, would give −0.74 ± 0.33 V from the blank.\nIn 4 of the cells, HSE06 at fixed atoms moves the shift by −0.02 ± 0.01 V. That isn't included.\nNo measured shift was compared for Th.\nTh: effective coordination number 5.7, with Th–O bonds of 2.34 Å. Of its oxygens, 40% also bind Si and 56% Hf. Its depths have a standard deviation of 2.0 Å.\nAgainst the stack with no layer, Si–O–Si bridges change by −3.0 ± 0.2 a cell, and oxygens on just one Si by +6.0 ± 0.4. Against the blank, whose HfO₂ itself opens about two bridges, they change by −0.9 ± 0.2 and +1.9 ± 0.3.\nThickness added to the stack with no layer: +3.16 ± 0.02 Å. The melt was held 3.27 Å taller, by an assumed 45.0 Å³ for each added cation with its oxygen, so this thickness mostly repeats an input.\nGap of the whole slab: 5.09 ± 0.04 eV, against 5.09 in the blank. It is r²SCAN's mean of 4.04 eV, plus the 1.04 eV that HSE06 adds in 4 of the cells.\nIn r²SCAN the highest filled state lies 94% on O, with 31% in the two unmelted outer layers. In r²SCAN the lowest empty state lies 44% on O, 37% on Hf, 13% on Th, with 55% in the two unmelted outer layers. A state's shares are as our DFT code divides it among the atoms, and another division would give other shares.\nEnergy to take in a cation from ThO₂ (space group 225, relaxed in r²SCAN in VASP): +0.58 ± 0.03 eV. It includes what the fast quench leaves in the glass.\nr²SCAN's root mean square force on the melted atoms was 0.23 eV/Å before it relaxed them. The largest force left in a cell has a median of 0.11 eV/Å, and is at most 1.22.", "run_times": ["melt and quench of 2 cells with the learned potential PET-MAD, 64 runs (168 atoms): 2,776 to 5,001 s each on 4 vCPUs (AMD EPYC, Intel Xeon).", "r²SCAN relaxation in our DFT code, 127 runs (168 atoms): 162 to 802 s each on 16 vCPUs (AMD EPYC, Intel Xeon).", "HSE06 single point in our DFT code, 4 runs (168 atoms): 509 to 933 s each on 16 vCPUs (AMD EPYC, Intel Xeon)."]}